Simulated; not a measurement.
{"formula": "Ca2GeO4", "space_group": "Pnma", "property": "point defect", "of": {"defect": "Ge on Ca's site", "site": ["Ca", "4a", 0, 0, 0]}, "method": {"name": "r²SCAN supercell at one k-point, searched from several starting structures in PBEsol, corrected for its size, and set against HSE06's band edges, with the energies of the states that are stable or nearly so from a larger supercell of 280 atoms", "program": "VASP 6.6.1, with our DFT code for the band edges and the permittivity, and pydefect 0.10.1 for the correction", "known_error": "This sort of defect wasn't checked systematically, but donors' levels deeper than 0.1 eV were 0.4 eV from measured ones on average, and anion vacancies' 0.6 eV; formation energies were 0.5 eV off for Schottky and Frenkel pairs, nearly all in halides, and a like calculation of neutral oxygen vacancies was 0.8 eV off; those tests had no larger supercell."}, "notes": ["Only the nearest neighbours are listed, so longer bonds may be left out. An element's sites are numbered in the order in which the structure lists them. HSE06 often makes so wide a gap too narrow, by a few tenths of an eV or, in the widest, by over 2 eV, so levels may lie further from one edge or both than is given, and one just inside the true gap may be missed. The edges' error also passes into the formation energies of charged states, and of those with a shallow or localised carrier.", "The remaining notes are on the crystal's structure and ground state.", "The gap in r²SCAN is typically 20 to 30% too narrow, by our tests."], "caution": "Some of these results are doubtful; see the notes after them.", "values": {"host_band_gap_eV": 5.46, "stable_charges": [2, 0], "further_charges_may_be_stable": true, "transition_levels": [{"charges": "+2/0", "above_valence_band_eV": 3.16, "below_conduction_band_eV": 2.3}], "formation_energy_with_fermi_level_at_valence_band_top_eV": {"+2": -4.66, "+1": -1.09, "0": 1.67}, "formation_energy_with_fermi_level_in_mid_gap_eV": 0.81, "growth_for_these_energies": {"favours_the_defect": "most", "chemical_potentials_from_elements_at_0_K_eV": {"Ge": 0.0, "Ca": -4.08}, "in_equilibrium_with": ["elemental Ge", "solid CaGeO₃ from the Materials Project"]}, "opposite_growth": {"chemical_potentials_from_elements_at_0_K_eV": {"Ge": -4.55, "Ca": -5.34}, "in_equilibrium_with": ["O₂ gas at 1000 K and 1 bar", "solid CaO from the Materials Project"], "adds_to_formation_energy_eV": 3.29}, "capture_of_a_carrier": {"charge_before": 0, "captures": "hole", "zero_phonon_line_eV": 2.76, "relaxation_energy_eV": 1.39, "mean_phonon_energy_meV": 47, "huang_rhys_factor": 29.7, "classical_barrier_to_nonradiative_capture_eV": 0.33, "emission_peak_if_radiative_eV": 1.36, "emission_width_at_300_K_eV": 0.71}}, "structure": {"cell": {"a": 11.388, "b": 6.778, "c": 5.238}, "sites": [["Ca", "4a", 0, 0, 0], ["Ca", "4c", 0.2204, 0.25, 0.4922], ["Ge", "4c", 0.4039, 0.25, 0.9303], ["O", "4c", 0.0461, 0.25, 0.7124], ["O", "4c", 0.4072, 0.25, 0.2634], ["O", "8d", 0.1637, 0.5438, 0.2837]], "relaxed_in": "r²SCAN", "starting_structure": "a measured one from the Crystallography Open Database"}, "ground_state": {"method": "r²SCAN", "program": "our DFT code", "energy_above_hull_meV_per_atom": 0, "magnetic_order": "none"}, "notes_on_the_results": {"notes": ["Charges from +2 to 0 were calculated, in a supercell of 112 atoms whose images lie 12.5 Å apart. There, at one mean-value k-point, away from Γ, VASP relaxed 32 defect structures with PBEsol, and then, with r²SCAN, the best at each charge that the defect held. A relaxation stops, often at its first step in the second functional, once it is predicted to gain under 4 meV more in the first or 8 meV in the second, and that gain is counted. One that runs out of steps may have up to 50 meV left. The size correction (after Kumagai and Oba) uses a static permittivity of 7.6 to 8.1 by axis. Each of two sites of Ca had its own search through the charges. The numbers here are for the site Ca1, on which the defect costs least in r²SCAN, to within 0.05 eV, at a charge of 0.", "Aligned by the mean electrostatic potential, HSE06's valence-band top lies 0.79 eV below r²SCAN's, and its conduction-band bottom 0.34 eV above r²SCAN's, whose gap is 4.33 eV with the supercell's settings. Unless it is said below, a deep level stays put while those edges move, so its depth changes by that edge's shift.", "With r²SCAN, VASP also relaxed the states that are stable or nearly so in a larger supercell, of 280 atoms whose images lie 16.9 Å apart, and corrected them likewise. That changed their energies by −0.05 eV at +2, −0.02 eV at +1 and 0.00 eV at 0. The results include those changes, while the structures, the relaxation that follows a capture and any other state's energy are the first cell's. Counting from the valence-band top, the first cell alone gave (+2/0) at 3.14 eV.", "The level (+2/0) takes more than one electron at once (negative U), and there the charge +1 lies 0.40 eV higher.", "At a charge of +2, it has 6 O at 1.94 to 2.01 Å, where Ca had 6 O at 2.33 to 2.40 Å. At a charge of 0, it has 6 O at 2.27 to 2.55 Å, where Ca had 6 O at 2.33 to 2.40 Å.", "At a charge of 0 the defect can capture a hole from the valence-band top, which frees 2.76 eV. The atoms then move, by 3.3 amu^½ Å in mass-weighted distance, and give 1.39 eV to phonons, so the emission peaks at 1.36 eV. Of that relaxation, 0.33 eV is the correction for the cell's size, mostly for the ions' polarisation beyond it. The motion and its forces are only those within the cell. By the forces that set off that motion, the phonons' mean energy is 47 meV, and so the Huang–Rhys factor is 30. That makes the band 0.60 eV wide at half its height in the cold, and 0.71 eV at 300 K. The two states' parabolas cross 0.33 eV up, which is the classical barrier to capture without light. Any error in HSE06's gap passes into these energies. This capture is at the level (+1/0), 2.76 eV above the valence-band top and 2.70 eV below the conduction-band bottom. That isn't among the levels above, since the state at a charge of +1 misses being stable by 0.40 eV where it comes nearest. In that state, with one unpaired electron and 37% of the atoms' spin on one Ge, it has 6 O at 2.09 to 2.21 Å, where Ca had 6 O at 2.33 to 2.40 Å. Stiff modes rule the phonons' mean energy, so the Huang–Rhys factor is a lower bound. The hole is taken from its band's edge, though by this method it first traps itself in this crystal, by 0.78 eV, which would lower the zero-phonon line by as much. In our tests in GaN, this method's emission peaks were 0.15 to 0.9 eV too low.", "No run was made at a negative charge, since the search stops where PBEsol shows no level of the defect's own for more electrons, so such a state isn't ruled out.", "The levels on the other site are only for information, and are from r²SCAN's energies in the first supercell, counted from HSE06's valence-band top. On Ca2 it costs 0.62 eV more in mid-gap, and has (+2/0) at 2.89 eV.", "O₂ is taken as no richer than at 1000 K and 1 bar, and all else is at 0 K. With the Fermi level less than 2.33 eV above the valence-band top its energy is below zero, so it would form until it had pushed the Fermi level back.", "The remaining notes are on the crystal's structure and ground state.", "Learned potentials relaxed some other structures of this formula and put them higher, and DFT didn't calculate them, so one may still be lower."]}, "run_times": {"this_property": ["Our DFT code, r²SCAN single point (28 atoms, 24 k-points): 15 s on 4 vCPUs (AMD EPYC).", "Our DFT code, HSE06 single point with band energies (28 atoms, 18 k-points, bands at 6 k-points): 3.6 min on 16 vCPUs (AMD EPYC).", "Our DFT code, r²SCAN single point with band energies (28 atoms, 64 k-points, bands at 4 k-points): 23 s on 16 vCPUs (AMD EPYC).", "Our DFT code, r²SCAN DFPT Γ-point phonons, permittivity and Born charges with their ground state (28 atoms, 24 k-points, further k-points of its own for the field's response): 71 s on 16 vCPUs (AMD EPYC).", "pydefect, finite-size charge corrections, 21 runs: 2 to 4 s each on 4 vCPUs (AMD EPYC), summing to 54 s.", "Its runs, timed or not, include those on the perfect crystal, and any on an element, but not those behind its hull of competing phases."]}}